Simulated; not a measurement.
{"formula": "KTlMnBr4", "space_group": "P2_1/m", "property": "band gap", "method": {"name": "HSE06, without phonons or spin–orbit coupling, but for the values that name the coupling", "program": "dft", "known_error": "In our tests on 44 magnetic insulators of 3d metals, HSE06 missed the measured gap, mostly an edge of absorption, by 0.7 eV on average, and was usually too wide."}, "notes": ["Whether the gap is direct is judged in the zone of the magnetic cell, which is twice as large as the crystal's primitive cell and folds its bands.", "Excitations within a partly filled d shell can absorb light far below this gap.", "That is with the moments along c, and is only an estimate, since a magnet's band edges may be other states in the two methods.", "The remaining notes are on the crystal's structure and ground state.", "r²SCAN+U+rVV10 can choose the wrong magnetic order, or give one to a crystal that really has none."], "values": {"band_gap_eV": 4.65, "gap_type": "indirect", "least_direct_gap_eV": 4.69, "band_gap_with_spin_orbit_eV": 4.33, "sizes_of_the_largest_moments_within_atomic_spheres_μB": {"Mn": 4.4}}, "structure": {"cell": {"a": 7.445, "b": 7.35, "c": 8.921, "beta": 108.1}, "sites": [["K", "2e", 0.2271, 0.25, 0.0583], ["Tl", "2e", 0.2566, 0.25, 0.5637], ["Mn", "2e", 0.7746, 0.25, 0.2], ["Br", "2e", 0.584, 0.25, 0.3848], ["Br", "2e", 0.5854, 0.25, 0.9142], ["Br", "4f", -0.0069, 0.0078, 0.7434]], "relaxed_in": "r²SCAN+U+rVV10 (U = 1.7 eV on Mn)", "starting_structure": "a calculated one from the Alexandria database"}, "ground_state": {"method": "r²SCAN+U+rVV10", "program": "dft", "energy_above_hull_meV_per_atom": 45, "band_gap_eV": 4.1, "band_gap_with_spin_orbit_eV": 3.78, "magnetic_order": "antiferromagnetic"}, "notes_on_the_results": {"notes": ["The gap with spin–orbit coupling is HSE06's, less the 0.32 eV that the coupling takes from the gap in r²SCAN+U+rVV10 on this structure."]}, "run_times": {"this_property": ["HSE06 single point with band energies (28 atoms, 9 k-points, bands at 11 k-points, spin-polarised): 2.1 min on 32 vCPUs (Intel Xeon)."]}}